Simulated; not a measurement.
{"formula": "C24H24MnN2O8", "space_group": "P-1", "property": "magnetic ground state among collinear orders", "method": {"name": "r²SCAN+rVV10", "program": "dft", "known_error": "On insulators without a U in our tests, it told rightly whether a magnet has a net moment or is an antiferromagnet in 124 of 135, missed measured ordered moments by 0.4 μB on average, and gave an order to 9 of 22 that really have none. Its competing phases and elements may have used any of our builds. Put on one zero, their energies agreed within 0.13 meV per atom in nine of ten, but about one magnetic run in fifty ended in another state."}, "notes": ["The moments are spins alone, and a site's is that within a sphere whose radius is about 0.4 of its atom's shortest bond.", "Without a U, the gap in r²SCAN+rVV10 of a compound with moments on an open d shell can be several times too narrow."], "caution": "Some of these results are doubtful; see the notes after them.", "values": {"magnetic_order": "ferromagnetic", "kind_of_order_is_decided_in_this_method": false, "net_moment_μB_per_formula_unit": 5.0, "magnetisation_T": 0.11, "site_moments_μB": {"Mn": 4.24}, "list_of_orders": [{"order": "spins opposed in none of the Mn–Mn pairs at 6.18 Å, all at 6.85 Å and all at 13.38 Å", "energy_meV_per_magnetic_atom": -0.2}, {"order": "spins opposed in all of the Mn–Mn pairs at 6.18 Å, all at 6.85 Å and all at 13.38 Å", "energy_meV_per_magnetic_atom": -0.1}, {"order": "spins opposed in none of the Mn–Mn pairs at 6.18 Å, all at 6.85 Å and none at 13.38 Å", "energy_meV_per_magnetic_atom": -0.1}, {"order": "spins opposed in all of the Mn–Mn pairs at 6.18 Å, all at 6.85 Å and none at 13.38 Å", "energy_meV_per_magnetic_atom": -0.1}, {"order": "parallel spins", "energy_meV_per_magnetic_atom": 0}]}, "structure": {"cell": {"a": 6.18, "b": 6.853, "c": 13.381, "alpha": 96.53, "beta": 96.31, "gamma": 112.64}, "sites": [["N", "2i", 0.1834, 0.1226, 0.1615], ["H", "2i", -0.0058, 0.6196, 0.3607], ["H", "2i", 0.013, 0.1097, 0.3899], ["H", "2i", 0.1427, 0.9567, 0.7922], ["H", "2i", 0.1096, 0.6686, 0.9222], ["H", "2i", 0.1621, 0.347, 0.9066], ["H", "2i", 0.157, 0.6849, 0.5437], ["H", "2i", 0.1516, 0.194, 0.5331], ["H", "2i", 0.2582, 0.7584, 0.0334], ["H", "2i", 0.2861, 0.7091, 0.69], ["H", "2i", 0.318, 0.2558, 0.7143], ["H", "2i", 0.3871, 0.2925, 0.916], ["H", "2i", 0.4741, 0.7904, 0.8683], ["Mn", "1a", 0, 0, 0], ["C", "2i", 0.0469, 0.0983, 0.2342], ["C", "2i", 0.1371, 0.1373, 0.3369], ["C", "2i", 0.1817, 0.6614, 0.3856], ["C", "2i", 0.2246, 0.6457, 0.2007], ["C", "2i", 0.2751, 0.699, 0.4883], ["C", "2i", 0.3269, 0.6799, 0.3115], ["C", "2i", 0.3391, 0.2311, 0.5544], ["C", "2i", 0.3818, 0.2064, 0.3699], ["C", "2i", 0.4183, 0.1916, 0.1916], ["C", "2i", 0.4317, 0.2661, 0.6571], ["C", "2i", 0.4776, 0.7652, 0.7068], ["C", "2i", 0.4825, 0.2461, 0.4791], ["O", "2i", -0.0007, 0.4429, 0.8238], ["O", "2i", 0.1968, 0.802, 0.9714], ["O", "2i", 0.2483, 0.2809, 0.9475], ["O", "2i", 0.3686, 0.7115, 0.1401]], "relaxed_in": "r²SCAN+rVV10", "starting_structure": "a measured one from the Crystallography Open Database"}, "ground_state": {"method": "r²SCAN+rVV10", "program": "dft", "energy_above_hull_meV_per_atom": 146}, "notes_on_the_results": {"notes": ["By their coarse meshes of k-points, the list's energies can be several meV off.", "The lowest orders that were compared lie within 1 meV per magnetic atom of each other, so in this method the crystal would order only below about 10 K, if at all, unless other pairs of spins couple more strongly.", "Its volume ends 6% smaller than in the measured structure from which it began. The calculation leaves out thermal and zero-point expansion.", "The magnetic order is undecided, since the lowest states are too close to rank with confidence. One of them has opposed spins and no net moment, and the values are for another.", "No state is clearly lower than this one, of those found from eight collinear starts. The list's distances and energies, per Mn, are from rougher runs with fewer k-points, on the structure relaxed from parallel spins. With the full k-points, and relaxed only where that promised a gain, the best other state lies 0.1 meV per Mn lower. That is so slight that parallel spins are shown by convention. In the rougher runs, an opposed order at −0.1 meV per Mn has a gap in r²SCAN+rVV10 that is 0.06 eV wider than parallel spins'. The list leaves out further states, from −0.1 up.", "Other spin states of Mn were relaxed from the one that is given, of a net 5 μB per Mn, with any net moment held. They kept its symmetry, so another distortion could lower them. The state of 3 μB lies 616 meV per Mn higher. Holding a net 1 μB per Mn in place of 5 costs 1.8 eV with no atom moved, so that wasn't relaxed."]}}